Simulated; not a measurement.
{"formula": "Sr2RhIrAl4", "space_group": "Amm2", "property": "orbital make-up of the electronic states", "method": {"name": "r²SCAN, with Löwdin's projections of the states", "program": "our DFT code", "known_error": "In our tests on 61 crystals, our DFT code and VASP agreed within 0.05 eV on a centre and 1 point on a share nine times in ten, but another choice of orbitals often changes a share by 10 to 60% of itself, and typically moves a centre by 0.1 eV, or by 0.3 for an early metal's d and 0.7 for a metal's p."}, "notes": ["Our DFT code projects the states on free atoms' orbitals, made orthogonal by Löwdin's method, and our own script averages over energy, so counts and shares are approximate.", "A shell's centre is the mean energy of the middle 80% of its filled states, over all its element's atoms, and its marks are the means around their 10% and 90% points. Its count includes its share of the bonds, so a formally empty shell has one too.", "Energies are from the Fermi level, and states are counted down to −12 eV, or −17 for Al 3p. A shell may have gaps between its marks, so its centre is a mean and needn't be a level. Weight in a distant band can pull a mark far out, and the centre too.", "Densities of states are of both spins, and are converged to about 5%, except beside narrow peaks and in dips. Those at the Fermi level are averaged over about 0.1 eV, so beside a steep edge they take in its tail.", "The rest of the states lies in shells that aren't named, such as most elements' outer s, or in no orbital, as between the atoms. Most metals' empty p shells aren't projected on, so their neighbours' counts and shares take in part of that weight.", "The empty d shell of Sr is projected on for the shares, and not for the counts.", "The d shell of Sr is wide enough to take in part of the neighbours' states, so its weight at the Fermi level can be too high.", "These states are calculated without spin–orbit coupling, which would split Ir 5d."], "values": {"filled_shells": {"Rh 4d": {"electrons_per_atom": 8.7, "centre_eV": -2.61, "lower_mark_eV": -4.2, "upper_mark_eV": -1.3}, "Ir 5d": {"electrons_per_atom": 8.4, "centre_eV": -2.8, "lower_mark_eV": -4.6, "upper_mark_eV": -1.4}, "Al 3p": {"electrons_per_atom": 2.3, "centre_eV": -2.78, "lower_mark_eV": -6.3, "upper_mark_eV": -0.4}}, "states_at_the_fermi_level_per_eV_per_atom": 0.45, "mean_states_per_eV_per_atom_in_ranges_from_the_fermi_level": {"−1.5 to 0 eV": 0.53, "−0.3 to 0 eV": 0.42, "0 to 0.3 eV": 0.47, "0 to 1.5 eV": 0.41}, "shares_at_the_fermi_level_percent": {"Al 3p": 47, "Sr 4d": 20, "Ir 5d": 11, "Rh 4d": 10, "the rest": 12}, "states_at_the_fermi_level_per_eV_per_atom_of_its_element": {"Sr 4d": 0.37, "Rh 4d": 0.36, "Ir 5d": 0.4, "Al 3p": 0.42}}, "structure": {"cell": {"a": 7.29, "b": 4.229, "c": 11.495}, "sites": [["Sr", "2a", 0, 0, 0], ["Sr", "2b", 0.5, 0, 0.0964], ["Rh", "2a", 0, 0, 0.2651], ["Ir", "2b", 0.5, 0, 0.8295], ["Al", "4c", 0.1874, 0, 0.7339], ["Al", "4c", 0.3128, 0, 0.3613]], "relaxed_in": "r²SCAN", "starting_structure": "a calculated one from the Open Quantum Materials Database"}, "ground_state": {"method": "r²SCAN", "program": "our DFT code", "energy_above_hull_meV_per_atom": 22, "magnetic_order": "none"}, "notes_on_the_results": {"notes": ["Within 1.5 eV of the Fermi level the density of states, per eV and atom and averaged over about 0.1 eV, is highest (0.70) at −0.50 eV. It stays above half of that from −1.43 to +1.13 eV. Within 1.5 eV of the Fermi level it is lowest (0.25) at the upper end of that range."]}, "run_times": {"this_property": ["Our DFT code, r²SCAN single point with density of states, 2 runs (8 atoms, 405 k-points, 2,601-point k-mesh for the density of states): 39 to 40 s each on 16 vCPUs (AMD EPYC).", "Of these, the runs added for the analysis of the shells (methods run: r²SCAN) used 11 vCPU-minutes.", "Of these, the runs added for the analysis of the Fermi level (methods run: r²SCAN) used 10 vCPU-minutes.", "A calculation may also rest on runs that weren't added for it."]}}